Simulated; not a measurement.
{"formula": "NaLiFeCl5", "space_group": "C2/c", "property": "effective masses", "method": {"name": "r²SCAN+U+rVV10 without spin–orbit coupling or phonons, as the bare bands' conductivity masses, averaged over each edge's carriers at 300 K", "program": "The DFT code and BoltzTraP2 26.3.1"}, "notes": ["A carrier's mass is the harmonic mean over directions.", "The distance to the next band is the least at one k-point, among the states within 0.1 eV of the edge.", "The moments are held in their order, which a real crystal may have lost at 300 K. Another order, even of nearly the same energy, can halve or double a heavy mass.", "Values are capped at 50 mₑ. A heavier mass is only rough, and the interpolation's noise can make it far too light.", "These masses can depend strongly on the U, and with the same U two codes differed by a quarter in one of our tests. Real carriers in such a crystal may hop as small polarons, which are left out.", "The remaining notes are on the crystal's structure and ground state.", "In our tests on five chlorides and bromides, the gap in r²SCAN with a U was up to 1.5 eV too narrow.", "r²SCAN+U+rVV10 can choose the wrong magnetic order, or give one to a crystal that really has none."], "caution": "Some of these results are doubtful; see the notes after them.", "structure": {"cell": {"a": 8.72, "b": 10.902, "c": 8.633, "beta": 111.41}, "sites": [["Na", "4e", 0, 0.3204, 0.25], ["Li", "4a", 0, 0, 0], ["Fe", "4e", 0, 0.6662, 0.25], ["Cl", "4e", 0, 0.0772, 0.25], ["Cl", "8f", 0.1332, 0.2192, 0.6297], ["Cl", "8f", 0.1704, 0.4537, 0.9429]], "relaxed_in": "r²SCAN+U+rVV10 (U = 2.5 eV on Fe)", "starting_structure": "a calculated one from the Alexandria database"}, "values": {"electron_mass_mₑ": "over 50", "electron_masses_by_direction_mₑ": {"at 3° from c": 36, "at 3° from the normal to the bc plane": "over 50", "along b": "over 50"}, "electron_density_of_states_mass_mₑ": 24, "effective_density_of_conduction_states_at_300_K_per_cm3": 2.9e+21, "distance_to_the_next_conduction_band_of_its_spin_eV": 0.0, "hole_mass_mₑ": 4.4, "hole_masses_by_direction_mₑ": {"at 4° from [101]": 1.7, "at 4° from [10−1]": 15, "along b": 33}, "hole_density_of_states_mass_mₑ": 5.0, "effective_density_of_valence_states_at_300_K_per_cm3": 2.8e+20, "distance_to_the_next_valence_band_of_its_spin_eV": 0.0}, "ground_state": {"method": "r²SCAN+U+rVV10", "program": "dft", "energy_above_hull_meV_per_atom": 63, "magnetic_order": "antiferromagnetic"}, "notes_on_the_results": {"notes": ["Electrons: 35.6 mₑ at 3° from c, 140 at 3° from the normal to the bc plane and 500 along b, with a harmonic mean of 80. Their density-of-states mass, with all bands and valleys, is 23.6 mₑ. At the edge's own wavevector, the next band of its spin lies 0.03 eV higher. Among the states within 0.1 eV of the edge, that vertical distance falls to zero.", "The magnetic cell is twice as large as the crystal's primitive cell. That folds the bands, so the next band can be the same one, brought from another wavevector."], "on_the_method": {"known_error": "We have no test on magnets or on bands as narrow as its electrons' and holes', whose masses depend strongly on the functional and the U, and whose real carriers often hop as small polarons."}}, "run_times": {"this_property": ["r²SCAN+U+rVV10 single point with band energies, 8 runs (32 atoms, 48 k-points, spin-polarised): from 25 s (bands at 1 k-point) to 5.0 min (bands at 172 k-points) on 16 vCPUs (Intel Xeon), summing to 21 min.", "BoltzTraP2, band interpolation and Boltzmann transport (32 atoms, 32 bands, 314 irreducible k-points): 7 s on 4 vCPUs (AMD EPYC).", "Together these used 5.7 vCPU-hours."]}}